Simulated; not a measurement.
{"formula": "CsCu(SO4)2", "space_group": "P-1", "property": "orbital make-up of the electronic states", "method": {"name": "r²SCAN, with Löwdin's projections of the states", "program": "our DFT code", "known_error": "In our tests on 61 crystals, our DFT code and VASP agreed within 0.05 eV on a centre and 1 point on a share nine times in ten, but another choice of orbitals often changes a share by 10 to 60% of itself, and typically moves a centre by 0.1 eV, or by 0.3 for an early metal's d and 0.7 for a metal's p."}, "notes": ["Our DFT code projects the states on free atoms' orbitals, made orthogonal by Löwdin's method, and our own script averages over energy, so counts and shares are approximate.", "A shell's centre is the mean energy of the middle 80% of its filled states, over all its element's atoms, and its marks are the means around their 10% and 90% points. Its count includes its share of the bonds, so a formally empty shell has one too.", "What a shell has below the lowest energy that is counted, as in the 2s bands of N, O and F, is left out, so its count can be short.", "Energies are from the valence-band top, and states are counted down to −12 eV, or −17 for Cs 5p. A shell may have gaps between its marks, so its centre is a mean and needn't be a level. Weight in a distant band can pull a mark far out, and the centre too.", "The shares of the highest filled and the lowest empty state are means over any states that are degenerate with them. Those within 0.3 eV can differ, since a flatter band nearby can outweigh that state.", "The rest of the states lies in shells that aren't named, such as most elements' outer s, or in no orbital, as between the atoms. Most metals' empty p shells aren't projected on, so their neighbours' counts and shares take in part of that weight.", "The empty d shell of Cs isn't projected on, so the other atoms' shares take in part of that weight.", "These states are calculated without spin–orbit coupling, which would split Cs 5p.", "The remaining notes are on the crystal's structure and ground state.", "In our tests on oxides and fluorides of Cu or Ag that is beyond divalent, the gap in r²SCAN was typically 45 to 65% narrower than HSE06's, which may itself be too wide."], "caution": "The crystal's structure or ground state is in some doubt; see the notes after the results.", "values": {"filled_shells": {"Cs 5p": {"electrons_per_atom": 6.0, "centre_eV": -5.41, "lower_mark_eV": -6.0, "upper_mark_eV": -4.2}, "Cu 3d": {"electrons_per_atom": 9.1, "centre_eV": -2.33, "lower_mark_eV": -5.1, "upper_mark_eV": -0.9}, "S 3p": {"electrons_per_atom": 1.2, "centre_eV": -5.92, "lower_mark_eV": -7.7, "upper_mark_eV": -2.8}, "O 2p": {"electrons_per_atom": 4.8, "centre_eV": -2.83, "lower_mark_eV": -7.1, "upper_mark_eV": -0.3}}, "shares_within_0.3_eV_of_the_valence_band_top_percent": {"O 2p": 91, "Cu 3d": 7, "the rest": 1}, "shares_within_0.3_eV_of_the_conduction_band_bottom_percent": {"O 2p": 57, "Cu 3d": 37, "S 3p": 1, "the rest": 5}, "shares_of_the_highest_filled_state_percent": {"O 2p": 84, "Cu 3d": 14, "the rest": 2}, "shares_of_the_lowest_empty_state_percent": {"O 2p": 56, "Cu 3d": 38, "S 3p": 1, "the rest": 5}}, "structure": {"cell": {"a": 4.334, "b": 5.15, "c": 9.213, "alpha": 70.51, "beta": 84.83, "gamma": 69.44}, "sites": [["Cs", "1a", 0, 0, 0], ["Cu", "1g", 0, 0.5, 0.5], ["S", "2i", 0.4067, 0.6623, 0.6931], ["O", "2i", 0.1976, 0.7162, 0.5567], ["O", "2i", 0.2465, 0.5384, 0.3239], ["O", "2i", 0.3027, 0.4999, 0.8386], ["O", "2i", 0.5968, 0.0508, 0.3155]], "relaxed_in": "r²SCAN", "starting_structure": "a calculated one from the Alexandria database"}, "ground_state": {"method": "r²SCAN", "program": "our DFT code", "energy_above_hull_meV_per_atom": 30, "magnetic_order": "none"}, "notes_on_the_results": {"notes": ["The highest energy at which Cs 5p holds most of the states is −4.90 eV, and the next band begins 0.15 eV above that.", "The remaining notes are on the crystal's structure and ground state.", "The crystal's relaxation moved far from the starting structure."]}, "run_times": {"this_property": ["Our DFT code, r²SCAN single point with density of states (12 atoms, 108 k-points, 1,176-point k-mesh for the density of states): 30 s on 16 vCPUs (AMD EPYC)."]}}